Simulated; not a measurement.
{"fragment": "CH3CH2O", "formula": "C2H5O", "covered_by": "(EtCp)*, 3 in the cell, or 1.9 a nm²", "abbreviations": {"EtCp": "ethylcyclopentadienyl, C7H9"}, "face": "Ru(0001)", "about": "Part of a network of reactions for the thermal atomic layer deposition of Ru on itself. The slab was cut from the crystal at rev-vdW-DF2's lattice (a = 2.711, c = 4.276 Å), and is 6.4 Å thick, with its lowest 50% of atoms held. In rev-vdW-DF2's tests of this slab with Cl, CO and an adatom, a finer k-mesh than the energies' moved an energy of adsorption by up to 0.01 eV (0.5%), a wider cell (where the site was the same) by 0.01 eV (0.6%), and more held layers by 0.07 eV (3.3%), where the percentages are of those energies' mean size.", "method": "Plane-wave PAW DFT in our DFT code. rev-vdW-DF2 made the structures and vibrations, from starts that learned potentials proposed, and r²SCAN+rVV10, optB88-vdW and RPBE are single points on those structures. optB88-vdW is close kin to rev-vdW-DF2, so their agreement shows little. RPBE has no dispersion, so it binds large fragments too weakly, to the slab and to each other. A star marks what is adsorbed. Energies are electronic, with no zero-point energy unless they say so. PET-MAD ran with D3 dispersion. The slab is Ru100, with its lowest 50 atoms held, in a cell of 1.59 nm² by 25 Å, with a dipole correction. Its k-mesh is 2×2 shifted for structures and 3×3 shifted for energies, which are extrapolated from a Gaussian smearing of 0.2 eV. Each energy had a search for lower electronic states. rev-vdW-DF2's also tested for a magnet, and the other methods have spin only where it found one. In a bond or a structure the slab's atoms are marked (s) and the layer's (l), and z is from the slab's highest atom under the layer alone. Atoms count as bonded within 1.22 times the sum of their covalent radii plus 0.1 Å, and hollows of different stacking aren't told apart. Wavenumbers are with the slab held still, so by the reduced mass the stretch of a bond to one of its atoms is too low, by up to about half where that atom is much the lighter. The layer is held still too, so the stretch of a heavy atom's bond to one of its light atoms can be several times too low. The layer's copies are spectators, and whatever the equation names is added to them. Every structure has that same count, which stay whole on the slab but are arranged anew, and its energy is taken against the layer alone, as its own search arranged it, which needn't be the lowest way. What is added can squeeze the spectators into the rest of a small cell, which can cost more than on a wide face at this coverage. Only a metal atom that is added, bare or in a complex, may bond to spectators, and not if one of its ligands is their like. Any other bond to one counts as another species, and so as another step. Whether such a layer would form, or last at a process's temperature, isn't tested here.", "the_layer_alone_in_rev-vdW-DF2": {"copies_by_their_bonds": {"C to 1 Ru (×4); C to 2 Ru": 2, "C to 1 Ru (×5)": 1}}, "known_errors": ["Against 9 binding energies of H, O and small molecules on Ru, Rh and Ir, derived from measurements, the mean absolute error was 0.33 eV (29% of the mean size) in rev-vdW-DF2, 0.49 (43%) in r²SCAN+rVV10, 0.33 (29%) in optB88-vdW and 0.29 (25%) in RPBE. In rev-vdW-DF2, all of them were too strong. RPBE's error is mostly that of NH₃ and two alkanes, which it binds too weakly or not at all. In rev-vdW-DF2, 7 differences between them of over 0.2 eV (0.61 on average) were 25% off, and 100% had the right sign. So rev-vdW-DF2 missed our pass mark (0.2 eV and 25%, with differences under 50% off and 85% right in sign). Trends between faces are barely tested. No measured case had a halogen, a precursor or a large ligand, or was on Mo or a compound.", "That check is of clean faces. Among spectators only two values were checked, water's binding among O on Ru and CO's barrier to burning among O on Rh (with 0.44 of a layer, against the measured 0.5), and the mean absolute error was 0.18 eV (20% of the mean size) in rev-vdW-DF2, 0.33 (37%) in r²SCAN+rVV10, 0.18 (21%) in optB88-vdW and 0.27 (30%) in RPBE. These are too few for a pass.", "A lower arrangement may exist. A fragment that is no step's reactant has seldom had such a start.", "Of 161 random states and tops on covered faces, a search twice as long from another seed found one lower by over 0.1 eV for 29 (18%), by 1.12 eV at most, and only a higher one for 25. It found one for 1 of the 2 that had none.", "In 14 random cases with no spin in the narrower cells, VASP's r²SCAN+rVV10 gave the saddles' heights over their two ends within 0.008 eV of this program's on average (1.0% of their mean size), and 0.04 eV at worst."], "search": "The learned potential PET-MAD relaxed 73 starts, and then 32 changes to the lowest. Some were set aside, as it broke up (2 starts). Another learned potential relaxed the lowest again. DFT relaxed 4 of the proposed structures.", "reaction": "2 CH4(g) + H2O(g) → CH3CH2O* + 2.5 H2(g)", "its_energy_eV": {"covered": {"rev-vdW-DF2": 0.87, "r²SCAN+rVV10": 0.93, "optB88-vdW": 0.71, "RPBE": 2.08, "range": "1.37 eV, 119% of their mean size (0.22 eV without RPBE)", "signs": "agree"}, "clean": {"rev-vdW-DF2": 0.7, "r²SCAN+rVV10": 0.72, "optB88-vdW": 0.62, "RPBE": 1.83}}, "rise_from_the_clean_face_eV": {"rev-vdW-DF2": 0.17, "r²SCAN+rVV10": 0.2, "optB88-vdW": 0.09, "RPBE": 0.24, "range": "0.15 eV, 86% of their mean size (0.11 eV without RPBE)", "signs": "agree"}, "in_rev-vdW-DF2": {"bonded": "O to 3 Ru", "bonded_on_the_clean_face": "O to 3 Ru", "bonds_to_the_slab_Å": {"O8–Ru(s)": [2.17, 2.2, 2.22]}, "own_bonds_Å": {"C1–H2": 1.1, "C1–H3": 1.1, "C1–H4": 1.1, "C1–C5": 1.52, "C5–H6": 1.11, "C5–H7": 1.11, "C5–O8": 1.43}, "bader_charge_e": -0.53, "bader_charges_e": {"C1": 0.01, "H2": -0.0, "H3": 0.01, "H4": 0.01, "C5": 0.5, "H6": 0.0, "H7": -0.01, "O8": -1.04}, "work_function_eV": {"the_layer_alone": 3.76, "with_it": 3.54}, "wavenumbers_cm-1": "54 82 97 176 214 282 303 475 789 867 1009 1069 1116 1249 1324 1349 1415 1425 1443 2876 2917 2928 2994 2999", "to_the_nearest_spectators_Å": ["H6–H(l) 2.17", "H7–H(l) 2.40", "H4–H(l) 2.44"], "structure_Å": "C1 0.00 0.00 3.30; H2 -0.09 0.07 4.40; H3 0.92 0.52 2.99; H4 -0.85 0.52 2.84; C5 0.04 -1.45 2.87; H6 0.90 -1.97 3.32; H7 -0.89 -1.98 3.17; O8 0.15 -1.57 1.44; Ru(s) 0.17 -3.12 -0.14; Ru(s) -1.15 -0.83 -0.13; Ru(s) 1.50 -0.79 -0.11; H(l) 1.86 -3.72 2.47; H(l) -1.53 -4.19 2.50; H(l) -2.74 2.02 2.47"}, "notes": ["Some of the clean face's values are from a cell of another width."], "run_times": ["a search for a fragment's layers with the learned potential PET-MAD (244 atoms): 4,527 s on 16 vCPUs (AMD EPYC).", "anneals by molecular dynamics, and relaxations with a learned potential, and not DFT (148 atoms): 138 s on one shared H100.", "relaxations with a learned potential, and not DFT, 2 runs (148 to 156 atoms): 2 to 3 s each on one shared H100.", "rev-vdW-DF2 relaxation of a slab in our DFT code, 8 runs (148 to 156 atoms): 267 to 1,388 s each on 16 vCPUs (AMD EPYC, Intel Xeon).", "rev-vdW-DF2 single point on a slab in our DFT code, with a search for lower electronic states, 4 runs (148 to 156 atoms): 71 to 1,259 s each on 16 vCPUs (AMD EPYC, Intel Xeon).", "a search for a fragment's poses with the learned potential PET-MAD (108 atoms): 538 s on 16 vCPUs (AMD EPYC).", "a search for a fragment's poses among spectators with the learned potential PET-MAD (156 atoms): 860 s on 16 vCPUs (Intel Xeon).", "r²SCAN+rVV10 single point on a slab in our DFT code, with a search for lower electronic states, 2 runs (148 to 156 atoms): 371 to 599 s each on 16 vCPUs (AMD EPYC, Intel Xeon).", "optB88-vdW single point on a slab in our DFT code, with a search for lower electronic states, 2 runs (148 to 156 atoms): 151 to 160 s each on 16 vCPUs (AMD EPYC).", "RPBE single point on a slab in our DFT code, with a search for lower electronic states, 2 runs (148 to 156 atoms): 97 to 121 s each on 16 vCPUs (AMD EPYC, Intel Xeon).", "rev-vdW-DF2 force constants of an adsorbate by finite differences in our DFT code, 2 runs (156 atoms): 936 to 1,731 s each on 16 vCPUs (Intel Xeon)."]}